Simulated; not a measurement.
{"formula": "Cd2TeSe", "space_group": "I-42d", "property": "point defect", "of": {"defect": "Se on Te's site"}, "method": {"name": "HSE06 supercell at one k-point, with the atoms held where r²SCAN+rVV10 left them after a search in PBEsol, and corrected for its size", "program": "VASP 6.6.1, with our DFT code for the band gap and the permittivities, and pydefect 0.10.1 for the correction", "known_error": "This sort of defect wasn't checked systematically, but donors' levels deeper than 0.1 eV were 0.3 eV from measured ones on average, and anion vacancies' 0.5 eV."}, "notes": ["Charges from +2 to −2 were calculated, in a supercell of 48 atoms whose images lie 11.8 Å apart. There, at one mean-value k-point, away from Γ, VASP relaxed 14 defect structures with PBEsol, and then, with r²SCAN+rVV10, the best at each charge that the defect held. A relaxation stops, often at its first step in the second functional, once it is predicted to gain under 4 meV more in the first or 8 meV in the second, and that gain is counted. One that runs out of steps may have up to 50 meV left. The size correction (after Kumagai and Oba) uses a static permittivity of 10.3.", "An electron that might trap itself beside it wasn't sought. Only the nearest neighbours are listed, so longer bonds may be left out.", "The remaining notes are on the crystal's structure and ground state.", "Without spin–orbit coupling, a narrow gap in r²SCAN+rVV10 of a compound of Sb, Te, Hg or Tl can be too wide as well as too narrow.", "With spin–orbit coupling a gap in r²SCAN+rVV10 is usually too narrow, so it needn't be nearer the real one than the gap without."], "structure": {"cell": {"a": 6.308, "c": 12.609}, "sites": [["Cd", "8d", 0.2721, 0.25, 0.125], ["Te", "4a", 0, 0, 0], ["Se", "4b", 0, 0, 0.5]], "relaxed_in": "r²SCAN+rVV10", "starting_structure": "a calculated one from the Alexandria database"}, "values": {"host_band_gap_eV": 1.47, "stable_charges": [0], "transition_levels": []}, "ground_state": {"method": "r²SCAN+rVV10", "program": "our DFT code", "energy_above_hull_meV_per_atom": 7, "magnetic_order": "none"}, "notes_on_the_results": {"notes": ["VASP then ran HSE06 on one of the defect's structures and on the perfect cell, with the atoms held. Those are the states that were stable in r²SCAN or might become so, and the hybrid hasn't tested any other charge. The valence-band top is the perfect cell's highest level, moved by r²SCAN's step from its k-point to the true top, and the gap of 1.5 eV is HSE06's by our DFT code. These values leave out spin–orbit coupling, which narrows the ground state's gap by 0.19 eV.", "The defect is neutral at every Fermi level, with no level found in the gap. No positive state was found to be stable in the gap. No negative state was found to be stable in the gap.", "Counting from the valence-band top, the study from r²SCAN+rVV10's energies, in the same gap, has no level in the gap.", "At a charge of 0, it has 4 Cd at 2.68 Å, where Te had 4 Cd at 2.81 Å."]}, "run_times": {"this_property": ["Our DFT code, r²SCAN single point, 2 runs (8 atoms): 8 s (36 k-points) and 12 s (147 k-points) on 4 vCPUs (AMD EPYC).", "Our DFT code, r²SCAN single point with band energies, 3 runs (8 atoms): from 8 s (75 k-points, bands at 4 k-points) to 13 s (36 k-points, bands at 39 k-points) on 4 vCPUs (AMD EPYC), summing to 30 s.", "Our DFT code, HSE06 single point (8 atoms, 75 k-points): 37 s on 16 vCPUs (AMD EPYC).", "Our DFT code, r²SCAN DFPT Γ-point phonons, permittivity and Born charges with their ground state (8 atoms, 5×5×5 k-mesh, 7×7×7 k-mesh for the density and further k-points of its own for the field's response): 2.1 min on 16 vCPUs (AMD EPYC).", "pydefect, finite-size charge corrections, 13 runs: 2 to 3 s each on 4 vCPUs, summing to 31 s.", "Its runs, timed or not, include those on the perfect crystal, and the semilocal search for the defect's structures."]}}